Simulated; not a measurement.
{"formula": "TbBrCl2", "space_group": "C2/m", "property": "refractive index and optical absorption", "method": {"name": "r²SCAN+rVV10 by independent particles, moved to HSE06's gap, without excitons, local fields, phonons or spin–orbit coupling", "program": "our DFT code", "known_error": "We have no test with 4f electrons held in the core, and in our tests on 54 other crystals with direct gaps over 1.2 eV, it missed the refractive index measured below the gap by 3% on average."}, "notes": ["Local fields would lower the index and the absorption most for light polarised perpendicular to its layers. In our tests on four layered semiconductors, that index less the one within the layers was 0.2 to 0.6 too high, so a large birefringence may be half the real one, and a small one many times too small or of the wrong sign. The 4f electrons of Tb are held in the core, so every transition from or to them is missing, and the real crystal can absorb light below these onsets.", "The onsets rest on HSE06's gap, which is too narrow in such halides, and leave out excitons, which lower a real edge and so take back part of that error. In our tests on five, that gap lay from 1.5 eV under the measured edge of absorption to 0.3 above it.", "Coordinates of k are in the reciprocal axes of the conventional cell.", "The remaining notes are on the crystal's structure and ground state.", "Tb is calculated as trivalent, with its 4f electrons held in the core, so their moment and levels are left out. Its PAW file is pslibrary's, regenerated with an added f projector that was set by agreement with VASP.", "The gap in r²SCAN+rVV10 is usually too narrow, but the 4f levels that are left out, above all Pr's and Tb's, can really lie inside a wide gap, and make the real one narrower still."], "caution": "The crystal's structure or ground state is in some doubt; see the notes after the results.", "structure": {"cell": {"a": 6.846, "b": 12.274, "c": 6.404, "beta": 109.62}, "sites": [["Tb", "4g", 0, 0.1672, 0], ["Br", "4i", 0.2328, 0, 0.2678], ["Cl", "8j", 0.2447, 0.1829, 0.7565]], "relaxed_in": "r²SCAN+rVV10", "starting_structure": "a calculated one, made by putting other elements into a structure from the Materials Project or the Crystallography Open Database and relaxing it with the learned potential PET-OMat"}, "values": {"refractive_index_at_long_wavelengths": 1.78, "electronic_permittivity": 3.18, "refractive_index_at_589_nm": 1.82, "refractive_index_at_589_nm_by_polarisation": {"at 16° from c": 1.79, "at 35° from a": 1.82, "along b": 1.84}, "birefringence_at_long_wavelengths": 0.05, "birefringence_at_589_nm": 0.056, "abbe_number": 33, "onset_of_direct_absorption_at_1_per_μm_eV": 5.6, "onset_above_band_gap_eV": 0.29, "onset_of_direct_absorption_at_10_per_μm_eV": 5.75, "direct_absorption_at_589_nm_per_μm": 0, "efficiency_of_an_ideal_solar_cell_0.5_μm_thick_by_direct_absorption_percent": 0.0}, "ground_state": {"method": "r²SCAN+rVV10", "program": "our DFT code", "energy_above_hull_meV_per_atom": 38, "magnetic_order_without_4f_moments": "none"}, "notes_on_the_results": {"notes": ["Every transition is moved up by 0.78 eV, which makes the least direct gap 5.54 eV, as in HSE06. The band gap in HSE06 is 5.31 eV, and without phonons nothing is absorbed between the two.", "The transition across r²SCAN+rVV10's least direct gap, at a point near k = (0.06, 1, 0.03), is weak: its Kane energy 2|p|²/m is 0.22 eV, as a mean over polarisations. The first transition at that point whose mean Kane energy is 1 eV or more lies 0.81 eV higher.", "Some polarisation reaches 1 per μm at 5.55 eV, and at 5.74 eV all of them do, a spread of 0.19 eV. The first polarisation lies at 50° from c and the last at 27° from a, 86° apart.", "Up to 13 eV, the mean ε₂, smoothed by 0.1 eV, has peaks of 4.1 at 6.5 eV, 5.2 at 9.3 eV and 3.7 at 10.7 eV.", "The remaining notes are on the crystal's structure and ground state.", "Another structure of this formula, one built by analogy with a form of PrBrCl₂, in space group Pm, lies 23 meV per atom below the crystal."]}, "run_times": {"this_property": ["Our DFT code, HSE06 single point with band energies (8 atoms, 3×3×3 k-mesh, bands at 8 k-points): 70 s on 16 vCPUs (Intel Xeon).", "Our DFT code, r²SCAN+rVV10 single point with independent-particle optics (8 atoms, 80 k-points, 87 bands, k·p interpolation between the k-points): 72 s on 4 vCPUs (Intel Xeon).", "Our DFT code, r²SCAN+rVV10 single point with independent-particle optics (8 atoms, 80 k-points, 1 k-point for the optics, 35 empty bands): 39 s on 4 vCPUs (Intel Xeon).", "Together these used 26 vCPU-minutes."]}}